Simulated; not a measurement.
{"formula": "Ta2Te3", "space_group": "C2/m", "property": "phonon spectrum", "method": {"name": "harmonic phonons by finite displacements in r²SCAN+rVV10", "program": "The DFT code for the forces and phonopy 4.13 for the interpolation, with our own scripts for the force constants and sums", "known_error": "In our tests on crystals that r²SCAN makes metals without moments, the entropy at 298 K was typically 2% from the measured one and at worst 13% too low (13 crystals), the highest optical frequency at Γ, without any longitudinal shift, typically 4% and at worst 14% (14), and the zone's boundary wasn't tested."}, "notes": ["The force constants are from frozen waves at 12 distinct wavevectors, on a superlattice that is at least 18 Å across.", "The k-mesh stands for a supercell 42 Å across, and not the 48 or more that we aim at in a metal, to keep within our limits on one calculation's memory and time. The softest waves were calculated again with more k-points.", "The electrons are smeared by 0.15 eV, which weakens any anomaly that comes from the Fermi surface.", "The sums over the modes are given whether or not the crystal survives to each temperature, and leave out anharmonicity, thermal expansion and the electrons' part.", "The k-points can move a metal's low modes far: in our tests a denser mesh raised one by half in one metal, and made a large imaginary one real in another.", "An instability that the Fermi surface causes between the calculated wavevectors could be missed, as could a weak one to a uniform strain.", "The Debye temperature is that of a Debye spectrum with the same mean frequency, and can lie far from the usual one, which rests on the sound waves.", "The dispersion's lines are in the reciprocal axes of the conventional cell, and run from Γ up to the wave that doubles the primitive cell. A point with * is interpolated, which is least sure for the lowest branches, and can make a real mode imaginary.", "Wavevectors q are in the reciprocal axes of the conventional cell.", "The values leave out spin–orbit coupling."], "caution": "The crystal's structure or ground state is in some doubt; see the notes after the results.", "structure": {"cell": {"a": 14.673, "b": 3.518, "c": 12.294, "beta": 123.47}, "sites": [["Ta", "4i", 0.0835, 0, 0.1448], ["Ta", "4i", 0.2721, 0, 0.6117], ["Te", "4i", 0.0695, 0, 0.361], ["Te", "4i", 0.3104, 0, 0.2878], ["Te", "4i", 0.3968, 0, 0.0277]], "relaxed_in": "r²SCAN+rVV10", "starting_structure": "a measured one from the Crystallography Open Database"}, "values": {"has_imaginary_modes": false, "highest_frequency_cm-1": 220, "optical_frequencies_at_gamma_cm-1": [50, 59, 60, 65, 79, 92, 101, 104, 107, 108, 113, 117, 127, 128, 133, 141, 142, 144, 150, 154, 169, 176, 187, 192, 196, 216, 219], "frequencies_at_zone_boundary_cm-1": {"q = (1, 0, 1/2)": [14, 18, 28, 51, 55, 64, 69, 76, 86, 98, 103, 106, 110, 111, 116, 128, 129, 133, 139, 142, 143, 149, 153, 166, 174, 184, 191, 194, 217, 220], "q = (0, 0, 1/2)": [18, 26, 37, 39, 58, 64, 68, 72, 84, 104, 105, 108, 109, 113, 116, 120, 128, 138, 142, 143, 144, 148, 149, 171, 183, 185, 188, 196, 216, 218], "q = (1, 0, 0)": [26, 33, 41, 46, 54, 61, 72, 72, 84, 103, 106, 107, 108, 111, 115, 119, 129, 138, 141, 143, 144, 145, 148, 167, 182, 183, 186, 193, 218, 220], "q = (1/2, 1/2, 0)": [47, 79, 80, 85, 85, 87, 92, 93, 96, 97, 111, 117, 121, 125, 130, 130, 142, 148, 154, 158, 162, 166, 169, 176, 182, 182, 183, 190, 204, 204], "q = (1/2, 1/2, 1/2)": [47, 78, 80, 84, 85, 87, 93, 94, 95, 95, 111, 118, 120, 125, 129, 130, 144, 149, 155, 156, 163, 164, 171, 176, 182, 182, 183, 190, 204, 204]}, "dispersion_cm-1": {"(ζ, 0, 0)": {"ζ = 0": [0, 0, 0, 50, 59, 60, 65, 79, 92, 101, 104, 107, 108, 113, 117, 127, 128, 133, 141, 142, 144, 150, 154, 169, 176, 187, 192, 196, 216, 219], "ζ = 1/2*": [19, 23, 33, 39, 55, 63, 69, 80, 84, 103, 104, 107, 110, 112, 118, 121, 128, 136, 142, 142, 143, 149, 149, 169, 177, 185, 190, 194, 216, 220], "ζ = 1": [26, 33, 41, 46, 54, 61, 72, 72, 84, 103, 106, 107, 108, 111, 115, 119, 129, 138, 141, 143, 144, 145, 148, 167, 182, 183, 186, 193, 218, 220]}, "(0, ζ, 0)": {"ζ = 0": [0, 0, 0, 50, 59, 60, 65, 79, 92, 101, 104, 107, 108, 113, 117, 127, 128, 133, 141, 142, 144, 150, 154, 169, 176, 187, 192, 196, 216, 219], "ζ = 1/2*": [47, 79, 80, 85, 86, 87, 93, 94, 94, 95, 111, 118, 120, 124, 128, 131, 143, 149, 155, 157, 161, 167, 168, 176, 182, 182, 183, 190, 203, 204], "ζ = 1": [26, 33, 41, 46, 54, 61, 72, 72, 84, 103, 106, 107, 108, 111, 115, 119, 129, 138, 141, 143, 144, 145, 148, 167, 182, 183, 186, 193, 218, 220]}, "(0, 0, ζ)": {"ζ = 0": [0, 0, 0, 50, 59, 60, 65, 79, 92, 101, 104, 107, 108, 113, 117, 127, 128, 133, 141, 142, 144, 150, 154, 169, 176, 187, 192, 196, 216, 219], "ζ = 1/4*": [9, 19, 34, 39, 53, 65, 67, 81, 85, 103, 104, 107, 108, 113, 118, 121, 128, 136, 142, 144, 144, 149, 150, 171, 178, 187, 191, 195, 216, 219], "ζ = 1/2": [18, 26, 37, 39, 58, 64, 68, 72, 84, 104, 105, 108, 109, 113, 116, 120, 128, 138, 142, 143, 144, 148, 149, 171, 183, 185, 188, 196, 216, 218]}}, "density_of_states": {"bin_width_cm-1": 20, "percent_of_modes": [0, 3, 6, 11, 13, 11, 14, 14, 11, 10, 6, 0]}, "mean_frequency_cm-1": 126, "mean_frequency_by_element_cm-1": {"Ta": 124, "Te": 128}, "debye_temperature_of_the_mean_frequency_K": 243, "widest_gap_cm-1": 0, "zero_point_energy_meV_per_atom": 23.5, "vibrational_free_energy_meV_per_atom": {"50 K": 23, "100 K": 17, "200 K": -8, "298 K": -44, "600 K": -199, "1000 K": -464}, "vibrational_entropy_J_per_K_mol_atoms": {"50 K": 5.6, "100 K": 15.8, "200 K": 30.6, "298 K": 40.0, "600 K": 57.1, "1000 K": 69.8}, "isochoric_heat_capacity_J_per_K_mol_atoms": {"50 K": 10.2, "100 K": 18.8, "200 K": 23.1, "298 K": 24.1, "600 K": 24.7, "1000 K": 24.9}, "isochoric_specific_heat_at_298_K_J_per_g_K": 0.162, "mean_on_site_force_constant_N_per_m": {"Ta": 194, "Te": 138}, "rms_displacement_along_one_axis_at_298_K_Å": {"Ta": 0.083, "Te": 0.089}, "rms_displacement_along_one_axis_at_0_K_Å": {"Ta": 0.031, "Te": 0.036}, "rms_displacement_by_axis_at_298_K_Å": {"Ta": {"a": 0.095, "b": 0.084, "c": 0.08}, "Te": {"a": 0.095, "b": 0.081, "c": 0.091}}}, "ground_state": {"method": "r²SCAN+rVV10", "program": "dft", "energy_above_hull_meV_per_atom": 0, "magnetic_order": "none"}, "notes_on_the_results": {"notes": ["The zone's boundary is listed only where a wave doubles the cell. The softest mode there has 50% of its kinetic energy on Te and 50% on Ta.", "The spectrum has no gap wider than 6 cm⁻¹.", "The remaining notes are on the crystal's structure and ground state.", "Learned potentials relaxed some other structures of this formula and put them higher, and DFT didn't calculate them, so one may still be lower."]}, "run_times": {"this_property": ["r²SCAN+rVV10 single point, 83 runs: from 12 s (10 atoms, 288 k-points) to 79 s (20 atoms, 144 k-points) on 16 vCPUs (AMD EPYC), summing to 77 min.", "r²SCAN+rVV10 single point, 91 runs: from 33 s (10 atoms, 768 k-points) to 4.8 min (60 atoms, 48 k-points) on 16 vCPUs (AMD EPYC), summing to 3.8 h.", "phonopy, phonon spectrum and thermal properties from given force constants (10 atoms): 2 s on 4 vCPUs (AMD EPYC).", "phonopy, phonon density of states from given force constants (10 atoms): 2 s on 4 vCPUs (AMD EPYC).", "phonopy, phonon dispersion from given force constants (10 atoms): 2 s on 4 vCPUs (AMD EPYC).", "Together these used 82 vCPU-hours."]}}